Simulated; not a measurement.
{"formula": "YAuS2", "space_group": "P6_3/mmc", "property": "electric field gradients and quadrupole couplings", "method": {"name": "r²SCAN+rVV10", "program": "dft", "known_error": "These runs use's own PAW data, which differ from the ground state's."}, "notes": ["The gradients are for atoms at rest. Vzz is the tensor's principal value of largest size. A coupling is the size of eQVzz/h, for the isotope's tabulated quadrupole moment Q (Stone, IAEA, INDC(NDS)-0833, 2021).", "Spin–orbit coupling is left out, which can move the gradients at and beside Au. In our tests it moved some heavy elements' by next to nothing, and Bi's in Bi₂Se₃ by over half.", "The remaining notes are on the crystal's structure and ground state.", "The gap in r²SCAN+rVV10 is typically 20 to 30% too narrow, by our tests.", "With spin–orbit coupling a gap in r²SCAN+rVV10 is usually too narrow, so it needn't be nearer the real one than the gap without."], "caution": "The crystal's structure or ground state is in some doubt; see the notes after the results.", "values": {"sites": {"Y": {"Vzz_1e21_V_per_m2": 2.45, "asymmetry": 0.0}, "Au": {"Vzz_1e21_V_per_m2": -48.5, "asymmetry": 0.0, "Vzz_axis": "along c (towards a neighbouring S)", "isotope": "197Au", "quadrupole_coupling_size_MHz": 641, "highest_NQR_line_MHz": 321}, "S": {"Vzz_1e21_V_per_m2": 7.36, "asymmetry": 0.0, "isotope": "33S", "quadrupole_coupling_size_MHz": 12.3, "highest_NQR_line_MHz": 6.17}}}, "structure": {"cell": {"a": 4.061, "c": 14.715}, "sites": [["Y", "2a", 0, 0, 0], ["Au", "2c", "1/3", "2/3", 0.25], ["S", "4f", "1/3", "2/3", 0.0951]], "relaxed_in": "r²SCAN+rVV10", "starting_structure": "a calculated one, made by putting other elements into a structure from the Materials Project or the Crystallography Open Database and relaxing it with the learned potential PET-OMat"}, "ground_state": {"method": "r²SCAN+rVV10", "program": "dft", "energy_above_hull_meV_per_atom": 79, "magnetic_order": "none"}, "notes_on_the_results": {"notes": ["By Löwdin's projections in the DFT code, Au's d orbitals hold 9.70 electrons, and dxy + dx²−y² − (dxz + dyz)/2 − dz² is +0.25, with z along the axis of Vzz. These counts move charge from anions to cations, so they compare only between sites with like neighbours, and to about 0.03 electron. A positive imbalance makes Vzz more positive, but uneven p orbitals, which aren't counted, often outweigh it.", "The gradient at Au is less sure than the known error says. Those of linear gold(I) were 11 to 38% too small, and those of square-planar gold(III) up to 1.9 mm/s off, most of all where the measured one is near zero.", "The remaining notes are on the crystal's structure and ground state.", "Another structure of this formula, one built by analogy with a form of YCuS₂, in space group Pnma, lies 38 meV per atom below the crystal."]}, "run_times": {"this_property": ["r²SCAN+rVV10 single point with electric field gradients (8 atoms, 243 k-points): 19 s on 4 vCPUs (Intel Xeon).", "r²SCAN+rVV10 single point (8 atoms, 243 k-points): 10 s on 4 vCPUs (AMD EPYC).", "Together these used 1.9 vCPU-minutes."]}}